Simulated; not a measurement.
{"formula": "Zr5RuSb3", "space_group": "P6_3/mcm", "property": "orbital make-up of the electronic states", "method": {"name": "r²SCAN, with Löwdin's projections of the states", "program": "our DFT code", "known_error": "In our tests on 61 crystals, our DFT code and VASP agreed within 0.05 eV on a centre and 1 point on a share nine times in ten, but another choice of orbitals often changes a share by 10 to 60% of itself, and typically moves a centre by 0.1 eV, or by 0.3 for an early metal's d and 0.7 for a metal's p."}, "notes": ["Our DFT code projects the states on free atoms' orbitals, made orthogonal by Löwdin's method, and our own script averages over energy, so counts and shares are approximate.", "A shell's centre is the mean energy of the middle 80% of its filled states, over all its element's atoms, and its marks are the means around their 10% and 90% points. Its count includes its share of the bonds, so a formally empty shell has one too.", "Energies are from the Fermi level, and states are counted down to −12 eV, or −17 for Zr 4d, Sb 5s and Sb 5p. A shell may have gaps between its marks, so its centre is a mean and needn't be a level. Weight in a distant band can pull a mark far out, and the centre too.", "Densities of states are of both spins, and are converged to about 5%, except beside narrow peaks and in dips. Those at the Fermi level are averaged over about 0.1 eV, so beside a steep edge they take in its tail.", "The rest of the states lies in shells that aren't named, such as most elements' outer s, or in no orbital, as between the atoms. Most metals' empty p shells aren't projected on, so their neighbours' counts and shares take in part of that weight.", "These states are calculated without spin–orbit coupling, which would split Sb 5p."], "values": {"filled_shells": {"Zr 4d": {"electrons_per_atom": 3.2, "centre_eV": -2.21, "lower_mark_eV": -5.6, "upper_mark_eV": -0.3}, "Ru 4d": {"electrons_per_atom": 7.3, "centre_eV": -2.48, "lower_mark_eV": -4.0, "upper_mark_eV": -0.7}, "Sb 5s": {"electrons_per_atom": 1.5, "centre_eV": -10.33, "lower_mark_eV": -11.2, "upper_mark_eV": -7.6}, "Sb 5p": {"electrons_per_atom": 3.6, "centre_eV": -3.78, "lower_mark_eV": -5.4, "upper_mark_eV": -1.6}}, "states_at_the_fermi_level_per_eV_per_atom": 0.94, "mean_states_per_eV_per_atom_in_ranges_from_the_fermi_level": {"−1.5 to 0 eV": 0.71, "−0.3 to 0 eV": 0.82, "0 to 0.3 eV": 0.79, "0 to 1.5 eV": 0.61}, "shares_at_the_fermi_level_percent": {"Zr 4d": 72, "Ru 4d": 11, "Sb 5p": 8, "Sb 5s": 1, "the rest": 9}, "states_at_the_fermi_level_per_eV_per_atom_of_its_element": {"Zr 4d": 1.22, "Ru 4d": 0.9, "Sb 5s": 0.023, "Sb 5p": 0.21}}, "structure": {"cell": {"a": 8.688, "c": 5.871}, "sites": [["Zr", "4d", "1/3", "2/3", 0], ["Zr", "6g", 0.2546, 0, 0.25], ["Ru", "2b", 0, 0, 0], ["Sb", "6g", 0.6057, 0, 0.25]], "relaxed_in": "r²SCAN", "starting_structure": "a calculated one from the Materials Project"}, "ground_state": {"method": "r²SCAN", "program": "our DFT code", "energy_above_hull_meV_per_atom": 82, "magnetic_order": "none"}, "notes_on_the_results": {"notes": ["Within 1.5 eV of the Fermi level the density of states, per eV and atom and averaged over about 0.1 eV, is highest (0.94) at the Fermi level. Within 1.5 eV of the Fermi level it is lowest (0.35) at +0.50 eV."]}, "run_times": {"this_property": ["Our DFT code, r²SCAN single point with density of states (18 atoms, 150 k-points, 891-point k-mesh for the density of states): 43 s on 16 vCPUs (AMD EPYC)."]}}